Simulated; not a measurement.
{"series": "On amorphous Al₂O₃ with 7.2 F per nm², SiL₄ hands one L to one Al atom, and leaves with one of the surface's halogen atoms", "what_changes": "the ligand L", "about": "These values are gathered from the members' own records, and the series may have further members that aren't given here. A pair of members is compared in the methods that have both. The methods disagree on it if two put it in opposite orders, each by more than any stated margin, and it's otherwise too close to tell if one is within that margin. Signs are counted likewise. A percentage is null where the mean size is within the margin. Agreement between methods doesn't show that they're right.", "quantities": [{"quantity": "the barrier from the lowest earlier minimum on the surface to the saddle, in eV", "methods_and_checks": ["A model of a step in thermal atomic layer etching. Materials and reagents are varied systematically, so this pair needn't be a known or workable etch. A star marks what is bound to the surface. Each gas is the one written molecule, though some would condense or form dimers, as those of Al and Ga do strongly. Plane-wave PAW DFT on slabs in the DFT code, with no zero-point terms. A learned potential proposed the structures, r²SCAN+rVV10 converged them, and any other method is a single point on those. This sort missed our check against the temperatures at which chlorosilanes begin to exchange Cl for F on fluoride powders, which tests only an order. Over 14 cases, the path's highest point over the free reagent in r²SCAN+rVV10 put 16 of 22 like pairs (73%) in the measured order, where the mark was 75% and chance gives 50%. No other reagent or sort of surface was tested. Si(CH₃)₄, which doesn't react, lay above SiCl₄ on 5 of the 5 fluorides that have both values, where the mark was 5 of 6. No single step's measured barrier was found. RPBE has no dispersion term, so can put a state that dispersion binds, as it does a large adsorbed molecule, far too high. The methods' agreement is therefore also counted without it. A search with twice the effort and another seed led DFT to a highest saddle or a product over 0.1 eV lower in 8 of 28 repeated cases (by up to 1.19 eV), and to another sort of outcome in 3. On bare oxides alone, it found a lower one in 4 of 7. "], "members": [{"member": "Br", "note": "F* + SiBr₄ → Br* + SiFBr₃. Si goes to a terminal F of the same Al atom. It's on the prepared surface, which can rebuild to a lower form. Its own record lists a doubt.", "r²SCAN+rVV10": 0.73, "HSE06-D3(BJ)": 0.8, "rev-vdW-DF2": 0.71, "RPBE": 0.71, "ωB97M-V": 0.76}, {"member": "CH₃", "note": "F* + Si(CH₃)₄ → CH₃* + SiF(CH₃)₃. Si goes to a bridging F that isn't bonded to that Al atom. No path was converged up to one of its minima, so a higher saddle may lie there. It's on the prepared surface, which can rebuild to a lower form. Its own record lists a doubt.", "r²SCAN+rVV10": 1.44, "HSE06-D3(BJ)": 1.44, "rev-vdW-DF2": 1.31, "RPBE": 1.32, "ωB97M-V": 1.44}, {"member": "Cl", "note": "F* + SiCl₄ → Cl* + SiFCl₃. Si goes to a terminal F of the same Al atom. It's on the prepared surface, which can rebuild to a lower form. Its own record lists a doubt.", "r²SCAN+rVV10": 0.65, "HSE06-D3(BJ)": 0.73, "rev-vdW-DF2": 0.65, "RPBE": 0.67, "ωB97M-V": 0.69}], "agreement": {"margin": 0.03, "all methods but RPBE": {"on_each_member's_sign": {"agree": 3, "disagree": 0}, "on_each_pair's_order": {"agree": 3, "disagree": 0}}, "all methods": {"on_each_member's_sign": {"agree": 3, "disagree": 0}, "on_each_pair's_order": {"agree": 3, "disagree": 0}}, "HSE06-D3(BJ) against r²SCAN+rVV10": {"on_each_member's_sign": {"agree": 3, "disagree": 0}, "on_each_pair's_order": {"agree": 3, "disagree": 0}, "mean_difference": 0.05, "mean_absolute_difference_as_percent_of_the_mean_size": 5.3, "mean_absolute_difference_in_changes_between_members_as_percent_of_their_mean_size": 10.1}, "rev-vdW-DF2 against r²SCAN+rVV10": {"on_each_member's_sign": {"agree": 3, "disagree": 0}, "on_each_pair's_order": {"agree": 3, "disagree": 0}, "mean_difference": -0.05, "mean_absolute_difference_as_percent_of_the_mean_size": 5.3, "mean_absolute_difference_in_changes_between_members_as_percent_of_their_mean_size": 16.5}, "ωB97M-V against r²SCAN+rVV10": {"on_each_member's_sign": {"agree": 3, "disagree": 0}, "on_each_pair's_order": {"agree": 3, "disagree": 0}, "mean_difference": 0.0233, "mean_absolute_difference_as_percent_of_the_mean_size": 2.5, "mean_absolute_difference_in_changes_between_members_as_percent_of_their_mean_size": 5.1}, "RPBE against r²SCAN+rVV10": {"on_each_member's_sign": {"agree": 3, "disagree": 0}, "on_each_pair's_order": {"agree": 3, "disagree": 0}, "mean_difference": -0.04, "mean_absolute_difference_as_percent_of_the_mean_size": 5.7, "mean_absolute_difference_in_changes_between_members_as_percent_of_their_mean_size": 17.7}}}, {"quantity": "the largest rise on the whole way from the reactants to the products, any desorption included, in eV", "methods_and_checks": ["A model of a step in thermal atomic layer etching. Materials and reagents are varied systematically, so this pair needn't be a known or workable etch. A star marks what is bound to the surface. Each gas is the one written molecule, though some would condense or form dimers, as those of Al and Ga do strongly. Plane-wave PAW DFT on slabs in the DFT code, with no zero-point terms. A learned potential proposed the structures, r²SCAN+rVV10 converged them, and any other method is a single point on those. This sort missed our check against the temperatures at which chlorosilanes begin to exchange Cl for F on fluoride powders, which tests only an order. Over 14 cases, the path's highest point over the free reagent in r²SCAN+rVV10 put 16 of 22 like pairs (73%) in the measured order, where the mark was 75% and chance gives 50%. No other reagent or sort of surface was tested. Si(CH₃)₄, which doesn't react, lay above SiCl₄ on 5 of the 5 fluorides that have both values, where the mark was 5 of 6. No single step's measured barrier was found. RPBE has no dispersion term, so can put a state that dispersion binds, as it does a large adsorbed molecule, far too high. The methods' agreement is therefore also counted without it. A search with twice the effort and another seed led DFT to a highest saddle or a product over 0.1 eV lower in 8 of 28 repeated cases (by up to 1.19 eV), and to another sort of outcome in 3. On bare oxides alone, it found a lower one in 4 of 7. "], "members": [{"member": "Br", "note": "F* + SiBr₄ → Br* + SiFBr₃. Si goes to a terminal F of the same Al atom. It's on the prepared surface, which can rebuild to a lower form. Its own record lists a doubt.", "r²SCAN+rVV10": 0.73, "HSE06-D3(BJ)": 0.8, "rev-vdW-DF2": 0.71, "RPBE": 0.9, "ωB97M-V": 0.76}, {"member": "CH₃", "note": "F* + Si(CH₃)₄ → CH₃* + SiF(CH₃)₃. Si goes to a bridging F that isn't bonded to that Al atom. No path was converged up to one of its minima, so a higher saddle may lie there. It's on the prepared surface, which can rebuild to a lower form. Its own record lists a doubt.", "r²SCAN+rVV10": 1.44, "HSE06-D3(BJ)": 1.44, "rev-vdW-DF2": 1.31, "RPBE": 1.77, "ωB97M-V": 1.44}, {"member": "Cl", "note": "F* + SiCl₄ → Cl* + SiFCl₃. Si goes to a terminal F of the same Al atom. It's on the prepared surface, which can rebuild to a lower form. Its own record lists a doubt.", "r²SCAN+rVV10": 0.65, "HSE06-D3(BJ)": 0.73, "rev-vdW-DF2": 0.65, "RPBE": 0.88, "ωB97M-V": 0.69}], "agreement": {"margin": 0.03, "all methods but RPBE": {"on_each_member's_sign": {"agree": 3, "disagree": 0}, "on_each_pair's_order": {"agree": 3, "disagree": 0}}, "all methods": {"on_each_member's_sign": {"agree": 3, "disagree": 0}, "on_each_pair's_order": {"agree": 2, "disagree": 0, "too_close_to_tell": 1}}, "HSE06-D3(BJ) against r²SCAN+rVV10": {"on_each_member's_sign": {"agree": 3, "disagree": 0}, "on_each_pair's_order": {"agree": 3, "disagree": 0}, "mean_difference": 0.05, "mean_absolute_difference_as_percent_of_the_mean_size": 5.3, "mean_absolute_difference_in_changes_between_members_as_percent_of_their_mean_size": 10.1}, "rev-vdW-DF2 against r²SCAN+rVV10": {"on_each_member's_sign": {"agree": 3, "disagree": 0}, "on_each_pair's_order": {"agree": 3, "disagree": 0}, "mean_difference": -0.05, "mean_absolute_difference_as_percent_of_the_mean_size": 5.3, "mean_absolute_difference_in_changes_between_members_as_percent_of_their_mean_size": 16.5}, "ωB97M-V against r²SCAN+rVV10": {"on_each_member's_sign": {"agree": 3, "disagree": 0}, "on_each_pair's_order": {"agree": 3, "disagree": 0}, "mean_difference": 0.0233, "mean_absolute_difference_as_percent_of_the_mean_size": 2.5, "mean_absolute_difference_in_changes_between_members_as_percent_of_their_mean_size": 5.1}, "RPBE against r²SCAN+rVV10": {"on_each_member's_sign": {"agree": 3, "disagree": 0}, "on_each_pair's_order": {"agree": 2, "disagree": 0, "too_close_to_tell": 1}, "mean_difference": 0.243, "mean_absolute_difference_as_percent_of_the_mean_size": 25.9, "mean_absolute_difference_in_changes_between_members_as_percent_of_their_mean_size": 20.3}}}, {"quantity": "the saddle's energy from the gas, in eV", "methods_and_checks": ["A model of a step in thermal atomic layer etching. Materials and reagents are varied systematically, so this pair needn't be a known or workable etch. A star marks what is bound to the surface. Each gas is the one written molecule, though some would condense or form dimers, as those of Al and Ga do strongly. Plane-wave PAW DFT on slabs in the DFT code, with no zero-point terms. A learned potential proposed the structures, r²SCAN+rVV10 converged them, and any other method is a single point on those. This sort missed our check against the temperatures at which chlorosilanes begin to exchange Cl for F on fluoride powders, which tests only an order. Over 14 cases, the path's highest point over the free reagent in r²SCAN+rVV10 put 16 of 22 like pairs (73%) in the measured order, where the mark was 75% and chance gives 50%. No other reagent or sort of surface was tested. Si(CH₃)₄, which doesn't react, lay above SiCl₄ on 5 of the 5 fluorides that have both values, where the mark was 5 of 6. No single step's measured barrier was found. RPBE has no dispersion term, so can put a state that dispersion binds, as it does a large adsorbed molecule, far too high. The methods' agreement is therefore also counted without it. A search with twice the effort and another seed led DFT to a highest saddle or a product over 0.1 eV lower in 8 of 28 repeated cases (by up to 1.19 eV), and to another sort of outcome in 3. On bare oxides alone, it found a lower one in 4 of 7. "], "members": [{"member": "Br", "note": "F* + SiBr₄ → Br* + SiFBr₃. Si goes to a terminal F of the same Al atom. It's on the prepared surface, which can rebuild to a lower form. Its own record lists a doubt.", "r²SCAN+rVV10": 0.06, "HSE06-D3(BJ)": -0.06, "rev-vdW-DF2": 0.15, "RPBE": 0.9, "ωB97M-V": 0.05}, {"member": "CH₃", "note": "F* + Si(CH₃)₄ → CH₃* + SiF(CH₃)₃. Si goes to a bridging F that isn't bonded to that Al atom. No path was converged up to one of its minima, so a higher saddle may lie there. It's on the prepared surface, which can rebuild to a lower form. Its own record lists a doubt.", "r²SCAN+rVV10": 0.92, "HSE06-D3(BJ)": 0.88, "rev-vdW-DF2": 0.9, "RPBE": 1.77, "ωB97M-V": 0.89}, {"member": "Cl", "note": "F* + SiCl₄ → Cl* + SiFCl₃. Si goes to a terminal F of the same Al atom. It's on the prepared surface, which can rebuild to a lower form. Its own record lists a doubt.", "r²SCAN+rVV10": 0.12, "HSE06-D3(BJ)": 0.06, "rev-vdW-DF2": 0.2, "RPBE": 0.88, "ωB97M-V": 0.12}], "agreement": {"margin": 0.03, "all methods but RPBE": {"on_each_member's_sign": {"agree": 2, "disagree": 1}, "on_each_pair's_order": {"agree": 3, "disagree": 0}}, "all methods": {"on_each_member's_sign": {"agree": 2, "disagree": 1}, "on_each_pair's_order": {"agree": 2, "disagree": 0, "too_close_to_tell": 1}}, "HSE06-D3(BJ) against r²SCAN+rVV10": {"on_each_member's_sign": {"agree": 2, "disagree": 1}, "on_each_pair's_order": {"agree": 3, "disagree": 0}, "mean_difference": -0.0733, "mean_absolute_difference_as_percent_of_the_mean_size": 20.0, "mean_absolute_difference_in_changes_between_members_as_percent_of_their_mean_size": 9.3}, "rev-vdW-DF2 against r²SCAN+rVV10": {"on_each_member's_sign": {"agree": 3, "disagree": 0}, "on_each_pair's_order": {"agree": 3, "disagree": 0}, "mean_difference": 0.05, "mean_absolute_difference_as_percent_of_the_mean_size": 17.3, "mean_absolute_difference_in_changes_between_members_as_percent_of_their_mean_size": 12.8}, "ωB97M-V against r²SCAN+rVV10": {"on_each_member's_sign": {"agree": 3, "disagree": 0}, "on_each_pair's_order": {"agree": 3, "disagree": 0}, "mean_difference": -0.0133, "mean_absolute_difference_as_percent_of_the_mean_size": 3.6, "mean_absolute_difference_in_changes_between_members_as_percent_of_their_mean_size": 3.5}, "RPBE against r²SCAN+rVV10": {"on_each_member's_sign": {"agree": 3, "disagree": 0}, "on_each_pair's_order": {"agree": 2, "disagree": 0, "too_close_to_tell": 1}, "mean_difference": 0.817, "mean_absolute_difference_as_percent_of_the_mean_size": 222.7, "mean_absolute_difference_in_changes_between_members_as_percent_of_their_mean_size": 10.5}}}, {"quantity": "the adsorption energy, in eV", "methods_and_checks": ["A model of a step in thermal atomic layer etching. Materials and reagents are varied systematically, so this pair needn't be a known or workable etch. A star marks what is bound to the surface. Each gas is the one written molecule, though some would condense or form dimers, as those of Al and Ga do strongly. Plane-wave PAW DFT on slabs in the DFT code, with no zero-point terms. A learned potential proposed the structures, r²SCAN+rVV10 converged them, and any other method is a single point on those. This sort missed our check against the temperatures at which chlorosilanes begin to exchange Cl for F on fluoride powders, which tests only an order. Over 14 cases, the path's highest point over the free reagent in r²SCAN+rVV10 put 16 of 22 like pairs (73%) in the measured order, where the mark was 75% and chance gives 50%. No other reagent or sort of surface was tested. Si(CH₃)₄, which doesn't react, lay above SiCl₄ on 5 of the 5 fluorides that have both values, where the mark was 5 of 6. No single step's measured barrier was found. RPBE has no dispersion term, so can put a state that dispersion binds, as it does a large adsorbed molecule, far too high. The methods' agreement is therefore also counted without it. A search with twice the effort and another seed led DFT to a highest saddle or a product over 0.1 eV lower in 8 of 28 repeated cases (by up to 1.19 eV), and to another sort of outcome in 3. On bare oxides alone, it found a lower one in 4 of 7. "], "members": [{"member": "Br", "note": "F* + SiBr₄ → Br* + SiFBr₃. It's on the prepared surface, which can rebuild to a lower form. Its own record lists a doubt.", "r²SCAN+rVV10": -0.66, "HSE06-D3(BJ)": -0.85, "rev-vdW-DF2": -0.56, "RPBE": 0.19, "ωB97M-V": -0.71}, {"member": "CH₃", "note": "F* + Si(CH₃)₄ → CH₃* + SiF(CH₃)₃. It's on the prepared surface, which can rebuild to a lower form. Its own record lists a doubt.", "r²SCAN+rVV10": -0.52, "HSE06-D3(BJ)": -0.56, "rev-vdW-DF2": -0.4, "RPBE": 0.45, "ωB97M-V": -0.55}, {"member": "Cl", "note": "F* + SiCl₄ → Cl* + SiFCl₃. It's on the prepared surface, which can rebuild to a lower form. Its own record lists a doubt.", "r²SCAN+rVV10": -0.53, "HSE06-D3(BJ)": -0.66, "rev-vdW-DF2": -0.45, "RPBE": 0.21, "ωB97M-V": -0.57}], "agreement": {"margin": 0.03, "all methods but RPBE": {"on_each_member's_sign": {"agree": 3, "disagree": 0}, "on_each_pair's_order": {"agree": 2, "disagree": 0, "too_close_to_tell": 1}}, "all methods": {"on_each_member's_sign": {"agree": 0, "disagree": 3}, "on_each_pair's_order": {"agree": 1, "disagree": 0, "too_close_to_tell": 2}}, "HSE06-D3(BJ) against r²SCAN+rVV10": {"on_each_member's_sign": {"agree": 3, "disagree": 0}, "on_each_pair's_order": {"agree": 2, "disagree": 0, "too_close_to_tell": 1}, "mean_difference": -0.12, "mean_absolute_difference_as_percent_of_the_mean_size": 21.1, "mean_absolute_difference_in_changes_between_members_as_percent_of_their_mean_size": 107.1}, "rev-vdW-DF2 against r²SCAN+rVV10": {"on_each_member's_sign": {"agree": 3, "disagree": 0}, "on_each_pair's_order": {"agree": 2, "disagree": 0, "too_close_to_tell": 1}, "mean_difference": 0.1, "mean_absolute_difference_as_percent_of_the_mean_size": 17.5, "mean_absolute_difference_in_changes_between_members_as_percent_of_their_mean_size": 28.6}, "ωB97M-V against r²SCAN+rVV10": {"on_each_member's_sign": {"agree": 3, "disagree": 0}, "on_each_pair's_order": {"agree": 2, "disagree": 0, "too_close_to_tell": 1}, "mean_difference": -0.04, "mean_absolute_difference_as_percent_of_the_mean_size": 7.0, "mean_absolute_difference_in_changes_between_members_as_percent_of_their_mean_size": 14.3}, "RPBE against r²SCAN+rVV10": {"on_each_member's_sign": {"agree": 0, "disagree": 3}, "on_each_pair's_order": {"agree": 1, "disagree": 0, "too_close_to_tell": 2}, "mean_difference": 0.853, "mean_absolute_difference_as_percent_of_the_mean_size": 149.7, "mean_absolute_difference_in_changes_between_members_as_percent_of_their_mean_size": 164.3}}}, {"quantity": "the reaction energy, in eV", "methods_and_checks": ["A model of a step in thermal atomic layer etching. Materials and reagents are varied systematically, so this pair needn't be a known or workable etch. A star marks what is bound to the surface. Each gas is the one written molecule, though some would condense or form dimers, as those of Al and Ga do strongly. Plane-wave PAW DFT on slabs in the DFT code, with no zero-point terms. A learned potential proposed the structures, r²SCAN+rVV10 converged them, and any other method is a single point on those. This sort missed our check against the temperatures at which chlorosilanes begin to exchange Cl for F on fluoride powders, which tests only an order. Over 14 cases, the path's highest point over the free reagent in r²SCAN+rVV10 put 16 of 22 like pairs (73%) in the measured order, where the mark was 75% and chance gives 50%. No other reagent or sort of surface was tested. Si(CH₃)₄, which doesn't react, lay above SiCl₄ on 5 of the 5 fluorides that have both values, where the mark was 5 of 6. No single step's measured barrier was found. RPBE has no dispersion term, so can put a state that dispersion binds, as it does a large adsorbed molecule, far too high. The methods' agreement is therefore also counted without it. A search with twice the effort and another seed led DFT to a highest saddle or a product over 0.1 eV lower in 8 of 28 repeated cases (by up to 1.19 eV), and to another sort of outcome in 3. On bare oxides alone, it found a lower one in 4 of 7. "], "members": [{"member": "Br", "note": "F* + SiBr₄ → Br* + SiFBr₃. It's on the prepared surface, which can rebuild to a lower form. Its own record lists a doubt.", "r²SCAN+rVV10": -0.3, "HSE06-D3(BJ)": -0.31, "rev-vdW-DF2": -0.22, "RPBE": -0.14, "ωB97M-V": -0.32}, {"member": "CH₃", "note": "F* + Si(CH₃)₄ → CH₃* + SiF(CH₃)₃. It's on the prepared surface, which can rebuild to a lower form. The surface after is in the lowest form that was found with the ligand on that atom, and not the path's own. In that form the metal atom has moved by 2.9 Å, and the value includes that. Its own record lists a doubt.", "r²SCAN+rVV10": 0.12, "rev-vdW-DF2": -0.04, "RPBE": -0.2, "HSE06-D3(BJ)": 0.15, "ωB97M-V": -0.01}, {"member": "Cl", "note": "F* + SiCl₄ → Cl* + SiFCl₃. It's on the prepared surface, which can rebuild to a lower form. Its own record lists a doubt.", "r²SCAN+rVV10": -0.31, "HSE06-D3(BJ)": -0.31, "rev-vdW-DF2": -0.24, "RPBE": -0.17, "ωB97M-V": -0.32}], "agreement": {"margin": 0.03, "all methods but RPBE": {"on_each_member's_sign": {"agree": 2, "disagree": 1}, "on_each_pair's_order": {"agree": 2, "disagree": 0, "too_close_to_tell": 1}}, "all methods": {"on_each_member's_sign": {"agree": 2, "disagree": 1}, "on_each_pair's_order": {"agree": 0, "disagree": 1, "too_close_to_tell": 2}}, "HSE06-D3(BJ) against r²SCAN+rVV10": {"on_each_member's_sign": {"agree": 3, "disagree": 0}, "on_each_pair's_order": {"agree": 2, "disagree": 0, "too_close_to_tell": 1}, "mean_difference": 0.00667, "mean_absolute_difference_as_percent_of_the_mean_size": 5.5, "mean_absolute_difference_in_changes_between_members_as_percent_of_their_mean_size": 9.3}, "rev-vdW-DF2 against r²SCAN+rVV10": {"on_each_member's_sign": {"agree": 2, "disagree": 1}, "on_each_pair's_order": {"agree": 2, "disagree": 0, "too_close_to_tell": 1}, "mean_difference": -0.00333, "mean_absolute_difference_as_percent_of_the_mean_size": 42.5, "mean_absolute_difference_in_changes_between_members_as_percent_of_their_mean_size": 55.8}, "ωB97M-V against r²SCAN+rVV10": {"on_each_member's_sign": {"agree": 2, "disagree": 0, "too_close_to_tell": 1}, "on_each_pair's_order": {"agree": 2, "disagree": 0, "too_close_to_tell": 1}, "mean_difference": -0.0533, "mean_absolute_difference_as_percent_of_the_mean_size": 21.9, "mean_absolute_difference_in_changes_between_members_as_percent_of_their_mean_size": 27.9}, "RPBE against r²SCAN+rVV10": {"on_each_member's_sign": {"agree": 2, "disagree": 1}, "on_each_pair's_order": {"agree": 0, "disagree": 1, "too_close_to_tell": 2}, "mean_difference": -0.00667, "mean_absolute_difference_as_percent_of_the_mean_size": 84.9, "mean_absolute_difference_in_changes_between_members_as_percent_of_their_mean_size": 111.6}}}]}